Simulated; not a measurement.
{"formula": "MgSO4", "space_group": "Pnma", "property": "band gap", "method": {"name": "HSE06, without phonons or spin–orbit coupling, but for the values that name the coupling", "program": "dft"}, "notes": ["Coordinates of k are in the reciprocal axes of the conventional cell."], "values": {"band_gap_eV": 7.84, "gap_type": "indirect", "valence_top_at": "zone-boundary point k = (0, 0.5, 0)", "conduction_bottom_at": "Γ", "least_direct_gap_eV": 7.89, "least_direct_gap_at": "Γ", "band_gap_with_spin_orbit_eV": 7.84}, "structure": {"cell": {"a": 8.611, "b": 6.66, "c": 4.756}, "sites": [["Mg", "4a", 0, 0, 0], ["S", "4c", 0.1788, 0.25, 0.476], ["O", "4c", 0.1244, 0.25, 0.7728], ["O", "4c", 0.3529, 0.25, 0.4613], ["O", "8d", 0.1249, 0.0674, 0.3367]], "relaxed_in": "r²SCAN", "starting_structure": "a measured one from the Crystallography Open Database"}, "ground_state": {"method": "r²SCAN", "program": "dft", "energy_above_hull_meV_per_atom": 5, "band_gap_eV": 6.64, "magnetic_order": "none"}, "notes_on_the_results": {"notes": ["Spin–orbit coupling doesn't change the gap in r²SCAN on this structure, and so is taken not to change HSE06's.", "The remaining notes are on the crystal's structure and ground state.", "The crystal lies 5 meV per atom above another structure of this formula, a measured one (COD 2300128) in space group Cmcm."], "on_the_method": {"known_error": "In our tests on 19 crystals other than halides to which it gave over 6 eV, HSE06 missed the measured gap, mostly an edge of absorption, by 0.65 eV on average, and was usually too narrow."}}, "run_times": {"this_property": ["HSE06 single point with band energies (24 atoms, 24 k-points, bands at 2 k-points): 20 s on 16 vCPUs (AMD EPYC).", "r²SCAN+SOC single point with band energies (24 atoms, 36 k-points, with a search for the band edges over many further k-points): 12 s on 16 vCPUs (AMD EPYC).", "Together these used 8.5 vCPU-minutes.", "Of these, the runs added for a study of the band edges with spin–orbit coupling (methods run: r²SCAN+SOC) used 3.2 vCPU-minutes.", "A calculation may also rest on runs that weren't added for it."]}}